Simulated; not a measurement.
{"formula": "NbS2Br2", "space_group": "C2/m", "property": "phonon spectrum", "method": {"name": "harmonic phonons by finite displacements in r²SCAN+rVV10", "program": "The DFT code for the forces and phonopy 4.13 for the interpolation, with our own scripts for the force constants and sums", "known_error": "In our tests of r²SCAN on insulators without moments, the highest optical frequency at Γ, without any longitudinal shift, was typically 1.3% from the measured one (91 crystals) and the entropy at 298 K 1.2% (62), with nine in ten within about 6 and 4%, but one soft polar mode was 30% too low."}, "notes": ["The force constants are from frozen waves at 6 distinct wavevectors, on a superlattice that is at least 13 Å across.", "The LO–TO splitting is from Born charges and ε∞ found by perturbation theory with r²SCAN.", "The sums over the modes are given whether or not the crystal survives to each temperature, and leave out anharmonicity and thermal expansion.", "An instability between the calculated wavevectors could be missed, as could a weak one to a uniform strain.", "The Debye temperature is that of a Debye spectrum with the same mean frequency, and can lie far from the usual one, which rests on the sound waves.", "The dispersion's lines are in the reciprocal axes of the conventional cell, and run from Γ up to the wave that doubles the primitive cell. A point with * is interpolated, which is least sure for the lowest branches, and can make a real mode imaginary. At ζ = 0 the longitudinal modes have their shift for that direction.", "Wavevectors q are in the reciprocal axes of the conventional cell. After ≡ comes the shortest equivalent one.", "The remaining notes are on the crystal's structure and ground state.", "The gap in r²SCAN+rVV10 is typically 20 to 30% too narrow, by our tests."], "structure": {"cell": {"a": 6.593, "b": 11.357, "c": 6.918, "beta": 110.16}, "sites": [["Nb", "4g", 0, 0.1256, 0], ["S", "4i", 0.1419, 0, 0.3131], ["S", "4i", 0.3261, 0, 0.1338], ["Br", "8j", 0.2302, 0.2036, 0.7635]], "relaxed_in": "r²SCAN+rVV10", "starting_structure": "a calculated one from the Materials Project"}, "values": {"has_imaginary_modes": false, "highest_frequency_cm-1": 595, "optical_frequencies_at_gamma_cm-1": [69, 85, 91, 118, 122, 136, 136, 141, 144, 151, 158, 164, 167, 172, 180, 200, 244, 247, 304, 305, 313, 329, 332, 350, 364, 588, 595], "frequencies_at_zone_boundary_cm-1": {"q = (0, 0, 1/2)": [17, 23, 44, 64, 87, 94, 113, 121, 135, 136, 140, 141, 151, 161, 163, 167, 172, 180, 200, 244, 245, 304, 306, 313, 330, 332, 350, 365, 590, 594], "q = (1/2, 1/2, 0)": [40, 52, 66, 87, 90, 96, 97, 116, 117, 135, 135, 154, 155, 161, 161, 171, 174, 181, 191, 242, 247, 303, 311, 313, 329, 334, 350, 362, 590, 594], "q = (1/2, 1/2, 1/2)": [40, 60, 60, 88, 88, 95, 98, 113, 116, 134, 137, 152, 154, 160, 160, 172, 177, 181, 192, 241, 249, 301, 313, 313, 328, 334, 351, 361, 588, 595], "q = (1, 0, 0) ≡ (0, 1, 0)": [52, 56, 68, 84, 87, 105, 109, 112, 124, 133, 135, 144, 147, 156, 161, 166, 180, 181, 189, 245, 254, 303, 308, 316, 328, 335, 345, 365, 588, 595], "q = (1, 0, 1/2) ≡ (0, 1, 1/2)": [52, 58, 68, 80, 83, 105, 110, 112, 118, 134, 137, 142, 144, 158, 162, 170, 178, 187, 187, 243, 251, 303, 309, 315, 329, 333, 345, 364, 589, 594]}, "dispersion_cm-1": {"(ζ, 0, 0)": {"ζ = 0": [0, 0, 0, 69, 85, 91, 118, 122, 136, 139, 141, 144, 151, 158, 167, 172, 174, 185, 200, 244, 247, 304, 305, 313, 329, 332, 352, 366, 589, 595], "ζ = 1/2*": [40, 72, 74, 82, 86, 91, 95, 102, 117, 134, 141, 153, 153, 164, 166, 170, 172, 183, 189, 242, 247, 303, 309, 316, 329, 333, 350, 362, 590, 594], "ζ = 1": [52, 56, 68, 84, 87, 105, 109, 112, 124, 133, 135, 144, 147, 156, 161, 166, 180, 181, 189, 245, 254, 303, 308, 316, 328, 335, 345, 365, 588, 595]}, "(0, ζ, 0)": {"ζ = 0": [0, 0, 0, 69, 85, 91, 118, 122, 135, 136, 141, 144, 151, 158, 164, 167, 172, 180, 213, 245, 247, 304, 305, 317, 329, 332, 350, 364, 588, 595], "ζ = 1/2*": [24, 43, 66, 74, 82, 95, 102, 120, 133, 135, 141, 144, 148, 159, 161, 162, 175, 188, 198, 244, 251, 304, 308, 317, 325, 334, 351, 363, 588, 595], "ζ = 1": [52, 56, 68, 84, 87, 105, 109, 112, 124, 133, 135, 144, 147, 156, 161, 166, 180, 181, 189, 245, 254, 303, 308, 316, 328, 335, 345, 365, 588, 595]}, "(0, 0, ζ)": {"ζ = 0": [0, 0, 0, 69, 85, 91, 118, 122, 136, 136, 141, 144, 151, 158, 164, 167, 172, 182, 200, 244, 247, 304, 305, 313, 329, 332, 350, 365, 589, 595], "ζ = 1/4*": [12, 16, 30, 67, 86, 93, 115, 122, 135, 136, 141, 142, 151, 159, 165, 166, 172, 181, 200, 244, 246, 304, 305, 313, 330, 332, 350, 365, 590, 594], "ζ = 1/2": [17, 23, 44, 64, 87, 94, 113, 121, 135, 136, 140, 141, 151, 161, 163, 167, 172, 180, 200, 244, 245, 304, 306, 313, 330, 332, 350, 365, 590, 594]}}, "density_of_states": {"bin_width_cm-1": 40, "percent_of_modes": [2, 10, 15, 17, 18, 0, 7, 10, 10, 3, 0, 0, 0, 0, 7]}, "mean_frequency_cm-1": 211, "mean_frequency_by_element_cm-1": {"Nb": 226, "S": 289, "Br": 127}, "debye_temperature_of_the_mean_frequency_K": 406, "widest_gap_cm-1": 222, "branch_groups": [{"branches": 19, "range_cm-1": [0, 213], "kinetic_energy_percent": {"Br": 62, "S": 23, "Nb": 15}}, {"branches": 2, "range_cm-1": [240, 254], "kinetic_energy_percent": {"S": 72, "Nb": 22}}, {"branches": 3, "range_cm-1": [301, 318], "kinetic_energy_percent": {"S": 69, "Nb": 30}}, {"branches": 2, "range_cm-1": [325, 335], "kinetic_energy_percent": {"Nb": 51, "S": 48}}, {"branches": 1, "range_cm-1": [345, 352], "kinetic_energy_percent": {"S": 72, "Nb": 27}}, {"branches": 1, "range_cm-1": [361, 366], "kinetic_energy_percent": {"S": 54, "Nb": 45}}, {"branches": 2, "range_cm-1": [588, 595], "kinetic_energy_percent": {"S": 99}}], "zero_point_energy_meV_per_atom": 39.3, "vibrational_free_energy_meV_per_atom": {"50 K": 39, "100 K": 35, "200 K": 17, "298 K": -10, "600 K": -136, "1000 K": -361}, "vibrational_entropy_J_per_K_mol_atoms": {"50 K": 3.6, "100 K": 10.7, "200 K": 22.6, "298 K": 31.1, "600 K": 47.5, "1000 K": 60.0}, "isochoric_heat_capacity_J_per_K_mol_atoms": {"50 K": 6.6, "100 K": 13.8, "200 K": 20.1, "298 K": 22.4, "600 K": 24.2, "1000 K": 24.7}, "isochoric_specific_heat_at_298_K_J_per_g_K": 0.353, "mean_on_site_force_constant_N_per_m": {"Nb": 345, "S": 207, "Br": 86}, "rms_displacement_along_one_axis_at_298_K_Å": {"Nb": 0.092, "S": 0.118, "Br": 0.113}, "rms_displacement_along_one_axis_at_0_K_Å": {"Nb": 0.036, "S": 0.054, "Br": 0.045}, "rms_displacement_by_axis_at_298_K_Å": {"Nb": {"a": 0.089, "b": 0.076, "c": 0.108}, "S": {"a": 0.116, "b": 0.104, "c": 0.134}, "Br": {"a": 0.107, "b": 0.111, "c": 0.114}}}, "ground_state": {"method": "r²SCAN+rVV10", "program": "dft", "energy_above_hull_meV_per_atom": 0, "magnetic_order": "none"}, "notes_on_the_results": {"notes": ["The optical frequencies at Γ are without the shift of the longitudinal modes, which takes none above the highest.", "The zone's boundary is listed only where a wave doubles the cell. The softest mode there has 49% of its kinetic energy on Br, 30% on Nb and 21% on S, and moves the atoms mostly along a."]}, "run_times": {"this_property": ["r²SCAN+rVV10 single point (10 atoms, 128 k-points): 14 s on 4 vCPUs (AMD EPYC).", "r²SCAN+rVV10 single point, 77 runs: from 7 s (10 atoms, 128 k-points) to 36 s (20 atoms, 64 k-points) on 16 vCPUs (AMD EPYC), summing to 18 min.", "r²SCAN DFPT permittivity and Born charges with their ground state (10 atoms, 63 k-points, further k-points of its own for the field's response): 18 s on 16 vCPUs (AMD EPYC).", "phonopy, phonon spectrum and thermal properties from given force constants (10 atoms): 3 s on 4 vCPUs (AMD EPYC).", "phonopy, phonon density of states from given force constants (10 atoms): 2 s on 4 vCPUs (AMD EPYC).", "phonopy, phonon dispersion from given force constants (10 atoms): 2 s on 4 vCPUs (AMD EPYC).", "Together these used 4.9 vCPU-hours."]}}